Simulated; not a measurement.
{"formula": "NiFe2O4", "space_group": "Imma", "property": "relaxed structure and ground state", "method": {"name": "r²SCANh", "program": "dft", "in_general": "The crystal is relaxed with density functional theory in a plane-wave PAW code, using r²SCANh, a hybrid of r²SCAN with a tenth of exact exchange, with spin. DFT starts from a learned potential's guess (PET-MAD or PET-OMat) where that lies near the starting structure, and from the starting structure too where the guess goes far. A few collinear magnetic orders are tried wherever a moment survives, and the relaxation keeps the starting symmetry unless such an order lowers it. All this is at 0 K, for perfectly ordered crystals, without zero-point energy, spin–orbit coupling, a Hubbard U or long-range dispersion forces. Here r²SCAN relaxes each crystal first and searches its magnetic orders. r²SCANh then relaxes it again on a coarser k-mesh, and its energy is corrected to the usual mesh by the change that r²SCAN shows between the two. That leaves an error of about 2 meV per atom in an insulator, and up to 20 in a metal. Where both functionals give a crystal no moments and a gap of over 0.15 eV, and r²SCAN shows that the coarser mesh displaces its structure, that is corrected in the same way.", "caveats": ["Elemental Ni's magnetic order and energy are in doubt, since its d orbitals have several states. In our tests in HSE06, a ferromagnet of lower symmetry lay 0.05 eV per atom below the cubic one that was compared.", "The real crystal is a cubic inverse spinel, with Ni and Fe mixed on the octahedral sites. This is an ordered model of it, in Imma, whose a and b axes lie at 45° to the cube's."]}, "notes": ["Elemental Ni's magnetic order and energy are in doubt, since its d orbitals have several states. In our tests in HSE06, a ferromagnet of lower symmetry lay 0.05 eV per atom below the cubic one that was compared."], "structure": {"cell": {"a": 5.895, "b": 5.878, "c": 8.275}, "sites": [["Ni", "4a", 0, 0, 0], ["Fe", "4c", 0.25, 0.25, 0.25], ["Fe", "4e", 0, 0.25, 0.6214], ["O", "8h", 0, 0.0143, 0.2484], ["O", "8i", 0.2411, 0.25, 0.0091]], "relaxed_in": "r²SCANh", "starting_structure": "a calculated one from the Materials Project", "before_relaxation": {"space_group": "Imma", "cell": {"a": 5.878, "b": 5.881, "c": 8.26}, "sites": [["Ni", "4a", 0, 0, 0], ["Fe", "4c", 0.25, 0.25, 0.25], ["Fe", "4e", 0, 0.25, 0.6225], ["O", "8h", 0, 0.0135, 0.2477], ["O", "8i", 0.2404, 0.25, 0.0084]]}}, "values": {"volume_Å3_per_atom": 10.24, "density_g_per_cm3": 5.43, "formation_energy_eV_per_atom": -1.768, "band_gap_eV": 2.01, "least_direct_gap_eV": 2.38, "magnetic_order": "ferrimagnetic", "net_spin_moment_μB_per_formula_unit": 2.0, "largest_atomic_spin_moment_μB": 3.94}, "notes_on_the_results": {"notes": ["Relaxed NiFe₂O₄: space group Imma, 14 atoms in the primitive cell, 10.24 Å³ per atom, 5.43 g/cm³", "Neighbours: Ni has 6 O (4 at 2.05 and 2 at 2.06 Å) [NiO₆ octahedron, angles 86 to 94°]. Fe1 has 6 O (2 at 1.99 and 4 at 2.02 Å) [FeO₆ octahedron, angles 86 to 94°]. Fe2 has 4 O (2 at 1.87 and 2 at 1.89 Å) [FeO₄ tetrahedron]. O1 has 3 Fe (1 at 1.89 and 2 at 2.02 Å) and 1 Ni at 2.06 Å. O2 has 2 Fe at 1.87 and 1.99 Å and 2 Ni at 2.05 Å. The shortest Ni–Fe distance is 2.93 Å, Ni–Ni 2.94 Å and Fe–Fe 2.95 Å.", "Formation energy: −1.768 eV per atom, from ferromagnetic fcc Ni (space group Fm-3m), ferromagnetic bcc Fe (space group Im-3m) and O₂ molecules.", "Magnetism: ferrimagnetic, with a net moment of 2.00 μB per formula unit (μ₀M = 0.325 T). Spins are parallel out to 2.95 Å, and opposed in all of the Fe1–Fe2 pairs at 3.41 Å and in all of the Fe2–Ni pairs at 3.44 Å. The moments within atomic spheres, whose radii are about 0.4 of each atom's shortest bond and so grow with it, are Ni 1.64, Fe1 3.94, Fe2 −3.70, O1 0.10 μB. r²SCAN searched the magnetic orders from 19 collinear starts, and its best with opposed spins was then relaxed in r²SCANh, as were parallel spins. In r²SCANh it lies 225 meV per Ni or Fe atom below them. In r²SCAN itself, the best order with opposed spins lies 300 meV per Ni or Fe atom below parallel spins.", "r²SCAN had relaxed the crystal to 10.22 Å³ per atom.", "Band gap (r²SCANh): 2.01 eV, from the top of the valence bands at Γ in the majority spin to the bottom of the conduction bands at Γ in the other. The least direct gap within one spin is 2.38 eV, at the zone-boundary point k = (0, 0, 1). On this structure r²SCAN's gap is 0.70 eV, and its least direct gap within one spin is 0.98 eV. Here k is in the reciprocal axes of the conventional cell."]}, "run_times": {"this_calculation": ["r²SCAN single point, 22 runs: from 12 s (14 atoms, 72 k-points, light settings) to 2.1 min (14 atoms, 72 k-points, spin-polarised, light settings) on 4 vCPUs (Intel Xeon), summing to 16 min.", "r²SCAN single point, 5 runs (14 atoms, spin-polarised): from 28 s to 56 s (both of those: 300 k-points) on 16 vCPUs (Intel Xeon), summing to 3.5 min.", "r²SCAN relaxation, 2 runs (14 atoms, 5×5×5 k-mesh, spin-polarised, 6 steps): 30 to 53 s each on 16 vCPUs (Intel Xeon).", "r²SCANh single point, 5 runs (14 atoms, spin-polarised): from 91 s (4×4×4 k-mesh) to 13 min (48 k-points) on 16 vCPUs, summing to 29 min.", "PBEsol+U single point, 2 runs (14 atoms, 16 k-points, spin-polarised): 6 to 8 s each on 4 vCPUs (Intel Xeon).", "r²SCANh relaxation, 2 runs (14 atoms, 4×4×4 k-mesh, spin-polarised, 4 steps): 5.3 to 14 min each on 16 vCPUs.", "r²SCAN single point with band energies, 2 runs (14 atoms, 300 k-points, spin-polarised): 34 s (bands at 153 k-points) and 45 s (bands at 16 k-points) on 16 vCPUs (Intel Xeon).", "r²SCANh single point with band energies (14 atoms, 48 k-points, bands at 2 k-points, spin-polarised): 17 min on 16 vCPUs (AMD EPYC).", "Together these used 20 vCPU-hours."]}}